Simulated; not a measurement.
{"formula": "Zr4Rh7Si6", "space_group": "Im-3m", "property": "plasma frequency and Fermi velocity", "method": {"name": "r²SCAN", "program": "The DFT code and BoltzTraP2 26.3.1", "known_error": "In our tests on 28 metals, its plasma frequencies missed the measured ones by 13% in the median and were mostly too high, most of all in the magnets Fe and FeSn, at 1.7 and 2.6 times the measured."}, "notes": ["BoltzTraP2 interpolated the bands from 47 irreducible k-points. The sums over the Fermi surface are at 300 K, without spin–orbit coupling. The plasma frequency is Drude's, unscreened. All electrons are taken to have one mean free path λ, which isn't calculated. Correlations that make electrons heavier are left out."], "values": {"plasma_frequency_eV": 2.05, "rms_fermi_velocity_1e5_m_per_s": 2.78, "resistivity_times_mean_free_path_1e-16_ohm_m2": 34.7}, "structure": {"cell": {"a": 8.035}, "sites": [["Zr", "8c", 0.25, 0.25, 0.25], ["Rh", "2a", 0, 0, 0], ["Rh", "12d", 0.25, 0, 0.5], ["Si", "12e", 0.3215, 0, 0]], "relaxed_in": "r²SCAN", "starting_structure": "a calculated one from the Alexandria database"}, "ground_state": {"method": "r²SCAN", "program": "dft", "energy_above_hull_meV_per_atom": 7, "magnetic_order": "none"}, "notes_on_the_results": {"notes": ["On their own k-mesh, these sums have 0.32 states per eV and atom at the Fermi level."]}, "run_times": {"this_property": ["r²SCAN single point with band energies (17 atoms, 6×6×6 k-mesh, bands at 20 k-points): 14 s on 4 vCPUs (AMD EPYC).", "r²SCAN single point with band energies, 2 runs (17 atoms, 6×6×6 k-mesh): 11 s (bands at 47 k-points) and 25 s (bands at 320 k-points) on 16 vCPUs (AMD EPYC).", "BoltzTraP2, band interpolation and Boltzmann transport, 2 runs (17 atoms): 3 s (4 bands, 20 irreducible k-points) and 3 s (6 bands, 47 irreducible k-points) on 4 vCPUs (AMD EPYC).", "Together these used 11 vCPU-minutes."]}}